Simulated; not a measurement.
{"formula": "AgSb4Te7", "space_group": "P-3m1", "property": "Mössbauer parameters", "of": {"nucleus": "121Sb"}, "method": {"name": "r²SCAN+rVV10", "program": "dft", "known_error": "In our tests its isomer shifts missed 16 measured ones by 0.5 mm/s on average, and its quadrupole couplings missed 83 measured ones of various elements, three of them Sb's, by 10% in the median."}, "notes": ["The parameters are for atoms at rest. Velocities are for the γ ray of 37.13 keV. The coupling is eQVzz, for the ground level's tabulated quadrupole moment Q of −543 mb (Stone, IAEA, INDC(NDS)-0833, 2021). A site's number counts its element's sites in the structure's order.", "The isomer shift is against InSb, from the density at the nucleus by a straight line that is fitted to the measured shifts of 16 sites. In our tests that line put InSb itself at +0.47 mm/s, and not at zero. How well it ranks similar crystals hasn't been tested.", "Spin–orbit coupling is left out, which can move the gradients at and beside Sb and Te. In our tests it moved some heavy elements' by next to nothing, and Bi's in Bi₂Se₃ by over half."], "structure": {"cell": {"a": 4.249, "c": 23.917}, "sites": [["Ag", "1a", 0, 0, 0], ["Sb", "2d", "1/3", "2/3", 0.1475], ["Sb", "2d", "1/3", "2/3", 0.4165], ["Te", "1b", 0, 0, 0.5], ["Te", "2c", 0, 0, 0.2195], ["Te", "2d", "1/3", "2/3", 0.6552], ["Te", "2d", "1/3", "2/3", 0.9323]], "relaxed_in": "r²SCAN+rVV10", "starting_structure": "a calculated one from the Alexandria database"}, "values": {"sites": {"Sb1": {"isomer_shift_mm_per_s": -5.03, "quadrupole_coupling_mm_per_s": -0.58, "Vzz_1e21_V_per_m2": 1.31, "asymmetry": 0, "Vzz_axis": "along c"}, "Sb2": {"isomer_shift_mm_per_s": -6.0, "quadrupole_coupling_mm_per_s": -0.71, "Vzz_1e21_V_per_m2": 1.61, "asymmetry": 0, "Vzz_axis": "along c"}}, "mean_isomer_shift_mm_per_s": -5.52}, "ground_state": {"method": "r²SCAN+rVV10", "program": "dft", "energy_above_hull_meV_per_atom": 0, "magnetic_order": "none"}, "notes_on_the_results": {"notes": ["By Löwdin's projections, Sb1's valence shell holds 1.88 s and 2.78 p electrons, of which the p orbital along the axis of Vzz holds 0.92 electrons, and the two across it 0.93 each on average; Sb2's valence shell holds 1.92 s and 2.77 p electrons, of which the p orbital along the axis of Vzz holds 0.91 electrons, and the two across it 0.93 each on average. These counts move charge from anions to cations, so they compare only between sites with like neighbours, and to about 0.03 electron. In our tests an imbalance of under 0.2 electron followed the gradient poorly. In a few test crystals an s electron was worth about −19 mm/s of shift, and a p electron +1.", "The remaining notes are on the crystal's structure and ground state.", "The ground state's Fermi level lies about 0.3 eV below a gap of about 0.4 eV, with 1 hole between them for every 12 atoms."]}, "run_times": {"this_property": ["r²SCAN+rVV10 single point with electric field gradients, 2 runs (12 atoms): 14 s (288 k-points) and 20 s (576 k-points) on 16 vCPUs (AMD EPYC).", "r²SCAN+rVV10 single point (12 atoms, 288 k-points): 16 s on 16 vCPUs (AMD EPYC).", "Together these used 13 vCPU-minutes."]}}